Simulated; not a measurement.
{"material": "amorphous Sb₃₁Te₆₉", "family": "infrared chalcogenide glasses", "design": {"base": "Te", "second": "Sb", "second_percent": 31, "third": null, "third_percent": 0, "fourth": null, "fourth_percent": 0}, "nominal_atomic_percent": {"Sb": 31.0, "Te": 69.0}, "method": "A learned potential (a NEP) cooled 6 melts of about 100 atoms (starting temperature 1200 K) at 0.7 to 6.3 K/ps, under 0.3 GPa, and another, PET-MAD, annealed them. r²SCAN+rVV10 then relaxed each glass's atoms and volume at 0 K. The melts were cooled under a load, which was chosen to bring six trial glasses near their measured densities. So fast a quench leaves more disorder than a real glass has, and the composition may really crystallise or unmix. The cells were relaxed in r²SCAN+rVV10 at one k-point, without spin, first by VASP and then more tightly by our DFT code, which moved a cell's atoms by up to 0.44 Å. The density, the neighbours, the spectrum and HSE06's levels are our DFT code's, of the cells as it left them. The moduli, the formation energy and any dielectric constant are VASP's, of the cells as VASP had left them. A cell counts as relaxed if no force is over 0.15 eV/Å. A learned potential proposes how the ions follow a strain or a field, and directions in which it slides are pinned. That can leave one cell's modulus a fifth too high. The moduli are Voigt's averages, an upper bound. Neighbours are counted within 0.4 Å of the sum of their covalent radii but not across four-membered rings, and their means are over the atoms. The mean bond length averages each kind of bond's median. The formation energy is from the elements' crystals and molecules, whose runs had their own cutoff and k-meshes, with no correction. The electrons' responses are plain r²SCAN's. The spectrum is our DFT code's, of independent electrons on a 2×2×2 mesh, with the empty bands raised by HSE06's shift. Tauc's line is fitted where α is 100,000 to 400,000 per cm. The index is at 1550 nm, from that spectrum alone. The index leaves out the defects' absorption, below the Tauc gap or under 0.25 eV in r²SCAN. From that cut up to the foot of the range of Tauc's fit, or to 0.2 eV above the cut if that is higher, ε₂ is capped by a curve of Tauc's form, (1 − cut/E)², which is scaled to meet the spectrum there, so that ε₂ falls to zero with no step. That shape is a choice. The index's standard error holds the cut and the cap still. A nearly gapless cell's index can be a fifth from the others'. The gap between a cell's HSE06 levels is left out where its gap at Γ in r²SCAN+rVV10 is under 0.25 eV, as such a cell may have a lower state with spin. In plain r²SCAN the mean gap of the cells whose HSE06 gaps are given is 0.44 eV at Γ, but 0.27 eV on the spectrum's mesh, so a gap at Γ can overstate a cell's band gap.", "check_against_measurements": {"summary": "Against measurements on chalcogenide films and glasses, this method's mean error, and its root-mean-square error in a change, were: density 3% low and 4% (32 cases, and 1 with no value); Young's modulus 14% low and 20% (32 cases); index 7% high and 11% (18 cases); dielectric constant κ 4% high and 24% (8 cases, and 2 with no value); Tauc gap 22% low and 29% (27 cases). Over amorphous materials of all sorts, they were 1% high and 2% for 50 bond lengths, and 1% high and 13% for 53 coordination numbers. Between like materials the Tauc gap did no better than predicting no change. There were too few cases to judge dielectric constant κ. No formation energy or thermal conductivity was compared. The check didn't have the cap on the spectrum, or our DFT code's relaxation, spectra and levels, so the errors with those are untested.", "properties": {"density": {"bar": "met", "least_change_taken_as_resolved": "10%"}, "Young's modulus": {"bar": "missed, with an error in a change of 20%, against a bar of 13% and 44% for predicting no change", "least_change_taken_as_resolved": "22%"}, "refractive index": {"bar": "missed, with an error in a change of 11%, against a bar of 3.5% and 22% for predicting no change", "least_change_taken_as_resolved": "13%"}, "mean bond length": {"bar": "missed, with an error in a change of 2.7% among films, against a bar of 2% and 22% for predicting no change", "least_change_taken_as_resolved": "4%"}, "mean coordination number": {"bar": "missed, with an error in a change of 13% (15% among films), against a bar of 10% and 69% for predicting no change", "least_change_taken_as_resolved": "17%"}}, "failed": {"Tauc gap, between like materials": "an error in a change of 29%, against a bar of 9% and 24% for predicting no change"}}, "density_g_per_cm3": {"mean": 5.864, "standard_error": 0.025, "cells": 6}, "youngs_modulus_gpa": null, "refractive_index": {"mean": 5.001, "standard_error": 0.103, "cells": 6}, "tauc_gap_ev": {"mean": 0.659, "standard_error": 0.029, "cells": 6}, "mean_coordination": {"mean": 2.61, "standard_error": 0.024, "cells": 6}, "mean_bond_length_angstrom": {"mean": 2.888, "standard_error": 0.005, "cells": 6}, "formation_energy_ev_per_atom": {"mean": 0.025, "standard_error": 0.003, "cells": 6}, "reuss_lower_bound_on_youngs_modulus_gpa": null, "neighbours": {"Sb": {"Sb": {"number": 0.086, "median_distance_angstrom": 2.947}, "Te": {"number": 3.269, "median_distance_angstrom": 2.897}}, "Te": {"Sb": {"number": 1.469, "median_distance_angstrom": 2.897}, "Te": {"number": 0.807, "median_distance_angstrom": 2.853}}}, "spectrum": {"note": "Near and below the gap it includes the defect states that so fast a quench leaves. There one cell's transition can dominate, and so coarse a mesh can exaggerate it.", "photon_energy_ev": [0.2, 0.7, 1.2, 1.7, 2.2, 2.7, 3.2, 3.7], "epsilon_2": [0.0, 7.091, 11.123, 19.908, 24.644, 23.239, 18.241, 13.767]}, "each_cells_hse06_gap_between_levels_at_gamma_ev": [0.377, null, null, null, null, 0.872], "hse06_shift_of_the_spectrum_ev": 0.241, "each_cells_refractive_index": [4.914, 5.097, 5.448, 4.798, 4.815, 4.907], "notes_on_the_results": {"why_null": "Values of youngs_modulus_gpa and reuss_lower_bound_on_youngs_modulus_gpa that aren't known to be sound are left out.", "remarks": ["5 of the 6 melts showed Bragg peaks at first, and ended amorphous only when cooled again, faster.", "Cell 1 gave no response to a field. As VASP had left it, its gap in r²SCAN is under 0.25 eV, which is too narrow for a finite field.", "Cell 2 gave no response to a field. As VASP had left it, its gap in r²SCAN is under 0.25 eV, which is too narrow for a finite field.", "Cell 3 gave no response to a field. As VASP had left it, its gap in r²SCAN is under 0.25 eV, which is too narrow for a finite field.", "Cell 4 gave no response to a field. As VASP had left it, its gap in r²SCAN is under 0.25 eV, which is too narrow for a finite field.", "HSE06's highest filled and lowest empty levels at Γ may be a defect's.", "HSE06's shift is how much further apart it puts the six levels on each side of the gap, on average, than r²SCAN does.", "Tauc's line is fitted to the cells' mean r²SCAN spectrum of independent electrons, raised by HSE06's shift, where α is 100,000 to 400,000 cm⁻¹.", "The cells that have a spectrum have a mean density of 5.864 g/cm³.", "These cells' mean spectrum absorbs at the index's wavelength (α is about 50,000 cm⁻¹, before any cap), so that figure is the real part.", "The index depends on the place and the shape of its cut. With a linear ramp from 0.2 eV below the cut to 0.2 eV above it, in place of the cap, it would be 4.936."]}, "run_times": ["melt and quench on a learned NEP in LAMMPS, and an anneal on PET-MAD-S 1.6, 6 runs (97 to 103 atoms): 768 to 1,557 s each on 4 vCPUs (AMD EPYC).", "r²SCAN+rVV10 relaxation in our DFT code, 6 runs (97 to 103 atoms): 64 to 198 s each on 8 vCPUs (AMD EPYC).", "r²SCAN optical spectrum and HSE06 levels in our DFT code, 6 runs (97 to 103 atoms): 133 to 308 s each on 16 vCPUs (AMD EPYC, Intel Xeon)."]}